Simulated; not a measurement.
{"formula": "Li2GeO3", "space_group": "Cmc2_1", "property": "second-order optical susceptibility", "method": {"name": "r²SCAN perturbation theory to third order, for the electrons at low frequency with the ions held", "program": "The DFT code, with our own scripts for the figures over directions", "known_error": "In our tests on 17 crystals with gaps over 1.5 eV in r²SCAN, a main entry was typically 15% from the one measured with infrared light and at worst 3 times it, in NaNO₂, and small entries were far rougher."}, "notes": ["The response has local fields but no excitons, and keeps r²SCAN's own gap, which is about 4.5 eV on its k-mesh, though a mesh can miss the band edges.", "d is half of χ⁽²⁾, in Voigt's notation with x, y and z along a, b and c. Symmetry, and Kleinman's at low frequency, gives the entries that aren't listed, and all change sign in the inverted crystal.", "A powder's d is Kurtz and Perry's root mean square over orientations, which ignores phase matching. The largest d is a size, without its sign.", "The remaining notes are on the crystal's structure and ground state.", "The gap in r²SCAN is typically 20 to 30% too narrow, by our tests."], "caution": "The crystal's structure or ground state is in some doubt; see the notes after the results.", "values": {"powder_d_pm_per_V": 0.36, "largest_d_with_pump_and_harmonic_polarised_alike_pm_per_V": 0.6, "light_polarised_for_that_d": "at θ = 41° from z and φ = 0° from x", "d_pm_per_V": {"d33": -0.5, "d31": -0.4, "d32": 0.18}, "refractive_indices_for_light_polarised": {"along a": 1.68, "along b": 1.679, "along c": 1.715}, "miller_ratio_pm_per_V": 0.056}, "measured": ["Measured: refractive index 1.73 (orthorhombic, at 589 nm).", "Measured: refractive index 1.73 (orthorhombic, at 589 nm, single value).", "Measured: refractive index 1.7 (at 589 nm)."], "structure": {"cell": {"a": 9.583, "b": 5.449, "c": 4.852}, "sites": [["Li", "8b", 0.1755, 0.158, 0], ["Ge", "4a", 0, 0.3209, 0.4912], ["O", "4a", 0, 0.3655, 0.8621], ["O", "8b", 0.1532, 0.1813, 0.3974]], "relaxed_in": "r²SCAN", "starting_structure": "a measured one from the Crystallography Open Database"}, "ground_state": {"method": "r²SCAN", "program": "dft", "energy_above_hull_meV_per_atom": 5, "magnetic_order": "none"}, "notes_on_the_results": {"notes": ["Miller's ratio is the powder's d over the cube of the mean linear susceptibility. The run bounds its own numerical error at 0.01 pm/V in an entry of d.", "The remaining notes are on the crystal's structure and ground state.", "The crystal lies 5 meV per atom above another structure of this formula, one built by analogy with a form of Li₂SnO₃, in space group C2/c."]}, "run_times": {"this_property": ["r²SCAN DFPT Raman tensors and χ⁽²⁾ with their ground state (12 atoms, 36 k-points, 80-point k-mesh for the density and further k-points of its own for the field's response): 26 s on 16 vCPUs (Intel Xeon)."]}}